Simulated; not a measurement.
{"formula": "YAg2", "space_group": "I4/mmm", "property": "relaxed structure and ground state", "method": {"name": "BLYP", "program": "dft", "in_general": "The crystal is relaxed with density functional theory in a plane-wave PAW code, using BLYP, a GGA functional, with spin. DFT starts from a learned potential's guess (PET-MAD or PET-OMat) where that lies near the starting structure, and from the starting structure too where the guess goes far. A few collinear magnetic orders are tried wherever a moment survives, and the relaxation keeps the starting symmetry unless such an order lowers it. All this is at 0 K, for perfectly ordered crystals, without zero-point energy, spin–orbit coupling, a Hubbard U or long-range dispersion forces."}, "structure": {"cell": {"a": 3.848, "c": 9.316}, "sites": [["Y", "2a", 0, 0, 0], ["Ag", "4e", 0, 0, 0.3336]], "relaxed_in": "BLYP", "starting_structure": "a calculated one from the Materials Project", "before_relaxation": {"space_group": "I4/mmm", "cell": {"a": 3.72, "c": 9.217}, "sites": [["Y", "2a", 0, 0, 0], ["Ag", "4e", 0, 0, 0.3293]]}}, "values": {"volume_Å3_per_atom": 22.99, "density_g_per_cm3": 7.34, "formation_energy_eV_per_atom": -0.404, "band_gap_eV": 0.0, "magnetic_order": "none"}, "notes_on_the_results": {"notes": ["Relaxed YAg₂: space group I4/mmm, 3 atoms in the primitive cell, 22.99 Å³ per atom, 7.34 g/cm³", "Neighbours: Y has 10 Ag (2 at 3.11 and 8 at 3.13 Å). Ag has 5 Ag (1 at 3.10 and 4 at 3.14 Å) and 5 Y (1 at 3.11 and 4 at 3.13 Å). The shortest Y–Y distance is 3.85 Å.", "Formation energy: −0.404 eV per atom, from hcp Y (space group P6_3/mmc) and fcc Ag (space group Fm-3m).", "Magnetism: no moments. No lower state came from starting with parallel spins.", "Band gap (BLYP): none, so it is a metal. The density of states at the Fermi level, averaged over about 0.1 eV, is 0.45 per eV per atom."]}, "run_times": {"this_calculation": ["BLYP single point, 4 runs (3 atoms): from 4 s (147 k-points, spin-polarised) to 5 s (512 k-points, spin-polarised, light settings) on 4 vCPUs (AMD EPYC), summing to 17 s.", "BLYP relaxation, 2 runs (3 atoms): 6 s (576 k-points, 6 steps) and 10 s (3,087 k-points, 4 steps) on 4 vCPUs (AMD EPYC).", "BLYP single point with band energies (3 atoms, 600 k-points, bands at 284 k-points): 6 s on 4 vCPUs (AMD EPYC).", "Together these used 2.6 vCPU-minutes."]}}